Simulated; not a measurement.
{"formula": "Zr4CoP", "space_group": "P4/mcc", "property": "magnetic ordering temperature, exchange couplings and magnons", "method": {"name": "r²SCAN linear response, with a classical Monte Carlo", "program": "The DFT code and UppASD 6.0.2"}, "notes": ["The spins are turned slightly, with all the electrons free to relax, and the energy is mapped on E = −Σ J e·e over pairs of unit vectors, so a positive J favours parallel spins.", "The model leaves out anisotropy, which can hold a collinear order against a small gain.", "The Curie–Weiss temperature is much rougher than an ordering temperature, and can have the wrong sign where couplings compete.", "A coupling's neighbours are the number of such pairs that an atom of its first site has, on average.", "The remaining notes are on the crystal's structure and ground state.", "r²SCAN puts the magnetic metals Cr, Fe and Co too low in energy beside many of their compounds, so one that has been made can seem unstable, most of all where that element is among its competing phases."], "caution": "Some of these results are doubtful; see the notes after them.", "structure": {"cell": {"a": 6.386, "c": 5.46}, "sites": [["Zr", "8m", 0.1592, 0.3307, 0], ["Co", "2a", 0, 0, 0.25], ["P", "2c", 0.5, 0.5, 0.25]], "relaxed_in": "r²SCAN", "starting_structure": "a calculated one from the Materials Project"}, "values": {"curie_temperature_K": null, "mean_field_temperature_K": null, "curie_weiss_temperature_K": 14, "model_keeps_the_order": false, "magnon_bandwidth_meV": null, "mean_spins_by_hirshfeld_partitioning_μB": {"Co": 0.27}, "chief_couplings": [{"pair": "Co–Co", "distance_Å": 2.73, "neighbours": 2, "J_meV": -0.91}, {"pair": "Co–Co", "distance_Å": 5.46, "neighbours": 2, "J_meV": 0.49}, {"pair": "Co–Co", "distance_Å": 6.39, "neighbours": 4, "J_meV": -0.25}, {"pair": "Co–Co", "distance_Å": 6.95, "neighbours": 8, "J_meV": 0.21}, {"pair": "Co–Co", "distance_Å": 8.4, "neighbours": 8, "J_meV": 0.22}, {"pair": "Co–Co", "distance_Å": 10.39, "neighbours": 8, "J_meV": 0.1}]}, "ground_state": {"method": "r²SCAN", "program": "dft", "energy_above_hull_meV_per_atom": 117, "magnetic_order": "ferrimagnetic", "kind_of_order_is_decided_in_this_method": false}, "notes_on_the_results": {"notes": ["In this calculation it is a metal. The spins of Co are given the atoms' own moments, by Hirshfeld's partitioning, since the DFT code's figure for the moment that turns with each is much smaller, or of the other sign. The magnons depend on that choice, and are rough.", "All of one atom's couplings add up to: Co +3.68 meV. The model fades them out between 12 and 24 Å, and each sum is of the faded ones, though the chief couplings are given whole. Couplings that aren't listed change these sums markedly.", "Cooled in UppASD, the model ends in another collinear order, 0.50 meV per spin below this order. That gain is 21.4% of the cooled state's energy. In that state the Co–Co pairs at 2.73 Å that are parallel in this order have a mean cosine of −1.00, and the Co–Co pairs at 8.40 Å that are parallel in this order have a mean cosine of −1.00.", "In a classical Monte Carlo (UppASD) the cooled state orders at 14 K, against 18 K in mean field. Since that state isn't the collinear order that was calculated, neither of its temperatures is given as a value. Couplings from small turns may not hold so far from the calculated order, so they suggest only that turning some spins would lower it. Moments this small change their size as they turn, which the model leaves out, so the temperatures may be wrong by a factor of two or more.", "The response is on a k-mesh of 432 points, with a smearing of 0.1 eV.", "A metal's distant couplings converge slowly. In our test on 142 metals of up to 16 atoms, by the force theorem, a k-mesh 1.5 times as fine, with the couplings faded out by 36 Å, changed the mean-field temperature by a median 1%. It changed those stiffnesses and magnon speeds that we would give as values by a median 3%, and one in ten by over 14%, and it reversed the order's stability against small turns in 9 of the metals.", "The remaining notes are on the crystal's structure and ground state.", "The magnetic order is undecided, since the lowest states are too close to rank with confidence. DFT often gives a metal weak moments that the real one lacks, so this one's may not be real."]}, "run_times": {"this_property": ["r²SCAN single point (12 atoms, 72 k-points, spin-polarised, light settings): 25 s on 4 vCPUs (AMD EPYC).", "r²SCAN single point with exchange couplings (12 atoms, 432 k-points, spin-polarised): 16 min on 16 vCPUs (Intel Xeon).", "UppASD, classical Heisenberg Monte Carlo temperature scan with the model's ground state (2 spins and 532 couplings per cell, supercells of some thousands of spins): 4.4 min on 2 vCPUs (AMD EPYC).", "Together these used 4.4 vCPU-hours."]}}